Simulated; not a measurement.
{"formula": "Cs2AmTe3O12", "space_group": "R-3m", "property": "Bader charges", "method": {"name": "r²SCAN, with Bader's analysis of the density", "program": "our DFT code", "known_error": "In our tests on over 100 crystals, our DFT code's and VASP's mean charges of an element differed by 0.01 e in the median, and by about 0.3 e at most, in perchlorates, where our DFT code's match a calculation with all the electrons."}, "notes": ["A Bader charge is not an oxidation state: in a salt it's usually smaller, and in an alloy it also counts how the atoms share the space.", "Our own script averages the atoms' charges, and gives any maximum of the density on a bond between two like atoms of a non-metal or metalloid to those atoms.", "The values leave out spin–orbit coupling.", "The remaining notes are on the crystal's structure and ground state.", "Nearly all the compounds of Am from which the hull is built are copies of like elements' compounds, so a missing competing phase is likelier than usual.", "A partly filled 5f shell has several states in r²SCAN, and a calculation can end in one that is up to 0.1 eV per atom above the lowest, with another gap and another ranking of the magnetic orders. In our tests against measurement, r²SCAN bound trivalent americium too weakly, by about 0.8 eV for each Am atom, and tetravalent by 0.4. So it can make americium divalent where it really isn't.", "r²SCAN puts the filled 5f levels of americium too high and the empty ones too low, so the real gap may be much wider than r²SCAN's, as it was by 1.5 to 2 eV in our tests of three dioxides.", "With spin–orbit coupling a gap in r²SCAN is usually too narrow, so it needn't be nearer the real one than the gap without.", "r²SCAN can choose the wrong magnetic order, or give one to a crystal that really has none."], "caution": "The crystal's structure or ground state is in some doubt; see the notes after the results.", "values": {"mean_charges_e": {"Cs": 0.91, "Am": 2.45, "Te": 3.49, "O": -1.23}, "mean_basin_volumes_Å3": {"Cs": 36.9, "Am": 15.7, "Te": 8.5, "O": 14.8}}, "structure": {"cell": {"a": 7.277, "c": 19.168}, "sites": [["Cs", "6c", 0, 0, 0.3793], ["Am", "3a", 0, 0, 0], ["Te", "9d", 0.5, 0, 0.5], ["O", "18h", 0.1308, 0.8692, 0.185], ["O", "18h", 0.1368, 0.8632, 0.9295]], "relaxed_in": "r²SCAN", "starting_structure": "a guess, made by putting other elements into another crystal's structure, with its cell estimated from like compounds, by learned potentials and a fit to DFT's volumes"}, "ground_state": {"method": "r²SCAN", "program": "our DFT code", "energy_above_hull_meV_per_atom": 0, "magnetic_order": "antiferromagnetic"}, "notes_on_the_results": {"notes": ["The remaining notes are on the crystal's structure and ground state.", "The ground state's moments on americium are the spins alone, without the orbital moments that spin–orbit coupling brings. The real moments on americium, and their order, may be quite different, or they may vanish.", "The ground state's band edges weren't searched for again with spin–orbit coupling, so its gap with that may be too wide."]}, "run_times": {"this_property": ["Our DFT code, r²SCAN single point with Bader charges (36 atoms, 100 k-points, spin-polarised): 82 s on 16 vCPUs (Intel Xeon)."]}}